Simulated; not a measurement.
{"formula": "Cs8HfMo6O24", "space_group": "C2/m", "property": "spin–orbit splittings at the band edges", "method": {"name": "r²SCAN with spin–orbit coupling", "program": "dft", "known_error": "In our tests on 11 semiconductors with no atom heavier than tellurium, r²SCAN's split-off energies were typically 5% under the measured ones (in Carrier and Wei, arXiv:cond-mat/0403409), while its gaps are usually too narrow, and its spin splittings have had only one test against measurement (Sakano et al., arXiv:1205.3005)."}, "notes": ["The bands, and so the gap, were made self-consistent with spin–orbit coupling, with no atom moved.", "The crystal has an inversion, which with time reversal keeps every level twofold, so no band's spins are split.", "Coordinates of k are in the reciprocal axes of the conventional cell.", "The remaining notes are on the crystal's structure and ground state.", "In a wide-gap oxide of Ti, V, Nb, Ta, Mo or W, the gap in r²SCAN is typically 0 to 15% below the measured edge of absorption, by our tests."], "values": {"r²SCAN_gap_without_the_coupling_eV": 4.49, "r²SCAN_gap_with_the_coupling_eV": 4.49, "valence_top_at": "zone-boundary point k = (0, 1, 0)", "conduction_bottom_at": "zone-boundary point k = (0.5, 0.5, 0)", "valence_spin_splitting_meV": 0, "valence_spin_splitting_coefficient_α_eV_Å": 0, "conduction_spin_splitting_meV": 0, "conduction_spin_splitting_coefficient_α_eV_Å": 0}, "structure": {"cell": {"a": 10.402, "b": 19.479, "c": 8.347, "beta": 108.91}, "sites": [["Cs", "4g", 0, 0.3357, 0], ["Cs", "4i", 0.2121, 0, 0.1489], ["Cs", "8j", 0.1916, 0.3268, 0.6111], ["Hf", "2c", 0, 0, 0.5], ["Mo", "4i", 0.379, 0, 0.7036], ["Mo", "8j", 0.1011, 0.1535, 0.7815], ["O", "4i", 0.2095, 0, 0.5386], ["O", "4i", 0.3528, 0, 0.899], ["O", "8j", 0.0096, 0.2238, 0.2742], ["O", "8j", 0.0141, 0.0741, 0.6849], ["O", "8j", 0.0256, 0.4277, 0.3126], ["O", "8j", 0.1691, 0.1453, 0.0022], ["O", "8j", 0.2341, 0.171, 0.7039]], "relaxed_in": "r²SCAN", "starting_structure": "a calculated one from the Materials Cloud three-dimensional crystals database, as copied in the data set Massive Atomic Diversity"}, "ground_state": {"method": "r²SCAN", "program": "dft", "energy_above_hull_meV_per_atom": 0, "magnetic_order": "none"}, "notes_on_the_results": {"notes": ["Without the coupling, neither edge is a threefold level that lies clear of the other bands, so no split-off energy is given."]}, "run_times": {"this_property": ["r²SCAN+SOC single point with band energies (39 atoms, 12 k-points, with a search for the band edges over many further k-points): 45 s on 16 vCPUs (AMD EPYC)."]}}